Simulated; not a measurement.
{"material": "TiGe₂ on InGaP₂(110)", "family": "semiconductors under one contact", "design": {"semiconductor": "InGaP2", "face": "(110)", "contact": "TiGe2"}, "name": "TiGe₂ on InGaP₂(110)", "semiconductor": "InGaP2", "semiconductor_face": "(110)", "contact": "TiGe2", "contact_structure": "C54", "contact_space_group": "Fddd", "spin": "none, so any magnetic order is left out", "terminating_element": null, "segregated_element": null, "method": "Periodic cells of alternating semiconductor and contact, each with two interfaces and its own orientation of the contact, which takes the strain. The learned potential PET-MAD chose each cell's endings and arrangement. Our DFT code then relaxed all but the semiconductor's middle in r²SCAN (PAW, 480 eV). A barrier joins r²SCAN's Fermi level to the bulk's HSE06 band edges through the electrostatic potential in that middle, with spin–orbit coupling in the valence edge. It and the interface energy are means of the cell's two interfaces. The interface energy is against the bulk semiconductor and the strained contact, whose strain energy is the learned potential's, at the chemical potentials given, which are in the middle of any range that is left free, and against the pure element for any added atoms. That with no reservoir has each cell at the potentials that favour it least, of those that the two crystals allow with the difference between the two mixed elements held as given. A relaxation has settled once its forces are under 0.12 eV/Å and the next step promises under 0.03 eV, or once they are under 0.35 eV/Å and two steps have gained under 0.03 eV.", "check_against_measurements": {"summary": "The calculated electron barriers were compared with 84 published values, for cleanly laid metals and a few silicides on 16 semiconductors, and their difference between two semiconductors under one contact was 0.42 eV off (root mean square), or 0.38 eV without two partly finished cases. Diamond, SiC, GaN and ZnO were then set aside, as their barriers had been 0.6 to 1.2 eV off in separate checks of changing the contact, and on the other eleven it was 0.30 eV off, against 0.58 eV for predicting none, with barriers that were 0.16 eV too low on average, and nearly 0.4 eV on ZnS, ZnTe and CdTe. The difference between two contacts on one III–V crystal was worse than predicting none, and so was that between two nitrides or other such compounds on Si or Ge. On Ge, counting a later comparison, six of the seven contacts that were calculated under 0.35 eV measure 0.49 to 0.60. The ordered alloys, InAs, GaSb, AlSb, AlP, BP, BAs, BeTe, CdSe, the polar faces of CdS, compound contacts on any of these but Si and Ge, hole barriers, interface energies and the effect of changing the face are unchecked.", "properties": {"electron barrier": {"bar": "missed, with an error in a change of 0.42 eV, against a bar of 0.40 and 1.50 for predicting no change, once two partly finished cases are counted", "least_change_taken_as_resolved": "0.45 eV"}}, "failed": {"a barrier's change between two contacts on one III–V crystal": "an error in a change of 0.22 eV, against a bar of 0.40 and 0.17 for predicting no change", "a barrier's change between two nitrides or other such compounds on Si or Ge": "an error in a change of 0.36 eV, against a bar of 0.40 and 0.26 for predicting no change"}}, "notes": ["every interface is clean and at 0 K; the search lets the outer 3 to 4 Å of each crystal mix, which for a reactive metal can take up most or all of the contact, as that may be only 11 Å thick", "the search is short and can miss the lowest arrangement, and the barriers have no image lowering or band bending", "the k-mesh is shifted to leave out the zone's centre, so states at a band's very edge aren't sampled; a negative barrier means that the Fermi level lies in the band, and its size is rough", "VASP supplied the band edges' small steps from the k-mesh to the true extrema, and the spin–orbit shift", "the two mixed elements' chemical potentials differ as the energies of formation of InP and GaP do, or as nearly as the contact allows", "InGaP₂ is an ordered crystal, which stands for the alloy with equal parts"], "caution": "Some of these results are doubtful; see the notes after them.", "electron_barrier_eV": 0.7, "hole_barrier_eV": 1.04, "hse06_band_gap_eV": 1.73, "interface_energy_J_per_m2": 0.54, "interface_energy_with_no_reservoir_J_per_m2": 1.17, "values_are": "means over the cells", "cells_without_a_result": 0, "barrier_standard_error_eV": 0.11, "barrier_standard_error_is": "from these cells' scatter", "chemical_potentials_against_the_elements_eV": {"In": -0.35, "Ga": -0.64, "P": -0.35, "Ti": -0.6, "Ge": -0.3}, "cells": [{"contact_face": "(111)", "contact_strains_percent": [0.8, -7.0], "area_angstrom2": 45.7, "formula": "Ga13Ge24In12P29Ti17", "electron_barrier_eV": 0.59, "hole_barrier_eV": 1.15, "interface_energy_J_per_m2": 0.33, "k_mesh": [6, 4, 1], "largest_force_eV_per_angstrom": 0.11, "relaxation_settled": true, "thickest_mixed_layer_angstrom": 1.1, "contact_atoms": 41, "contact_atoms_over_3.6_angstrom_from_the_semiconductors": 22, "structure_from_the_learned_potential": {"lattice_angstrom": [[0.0, 5.714, 0.0], [-8.004, 0.0, 0.0], [-1.083, 2.62, 40.163]], "species": ["Ge", "Ge", "Ge", "Ge", "Ge", "Ge", "Ti", "Ti", "Ti", "Ti", "P", "P", "P", "P", "Ga", "Ga", "In", "In", "P", "P", "Ga", "P", "Ga", "P", "P", "In", "P", "In", "Ga", "P", "Ga", "P", "P", "In", "P", "In", "Ga", "P", "Ga", "P", "P", "In", "P", "In", "Ga", "P", "Ga", "P", "P", "P", "In", "In", "Ga", "P", "Ga", "P", "P", "In", "In", "P", "Ga", "P", "Ti", "P", "P", "Ti", "Ti", "Ti", "Ti", "Ge", "Ge", "Ge", "Ge", "Ge", "Ge", "Ge", "Ge", "Ti", "Ti", "Ti", "Ti", "Ge", "Ge", "Ge", "Ge", "Ge", "Ge", "Ge", "Ge", "Ti", "Ti", "Ti", "Ti", "Ge", "Ge"], "cartesian_positions_angstrom": [[-5.465, 3.58, -14.67], [-1.506, 0.849, -14.577], [-3.038, 4.492, -14.303], [-7.144, 1.55, -14.023], [-7.819, 4.644, -13.483], [-3.853, 1.71, -13.174], [-5.366, 5.485, -12.95], [-1.573, 2.7, -12.707], [-2.143, 5.444, -12.116], [-6.124, 2.839, -12.11], [-3.938, 3.872, -11.583], [-0.11, 4.01, -11.241], [-5.973, 1.24, -10.196], [-1.934, 1.452, -10.277], [-3.968, 5.683, -9.917], [-0.011, 5.846, -9.763], [-5.98, 2.803, -8.092], [-2.013, 2.833, -8.047], [-3.996, 4.391, -7.958], [-8.0, 4.372, -7.93], [-4.002, 0.0, -6.003], [-6.003, 1.308, -6.003], [0.0, 0.0, -6.003], [-2.001, 1.308, -6.003], [-4.002, 4.406, -4.002], [-6.003, 2.857, -4.002], [0.0, 4.406, -4.002], [-2.001, 2.857, -4.002], [-4.002, 0.0, -2.001], [-6.003, 1.308, -2.001], [0.0, 0.0, -2.001], [-2.001, 1.308, -2.001], [-4.002, 4.406, 0.0], [-6.003, 2.857, 0.0], [0.0, 4.406, 0.0], [-2.001, 2.857, 0.0], [-4.002, 0.0, 2.001], [-6.003, 1.308, 2.001], [0.0, 0.0, 2.001], [-2.001, 1.308, 2.001], [-4.002, 4.406, 4.002], [-6.003, 2.857, 4.002], [0.0, 4.406, 4.002], [-2.001, 2.857, 4.002], [-4.002, 0.0, 6.003], [-6.003, 1.308, 6.003], [0.0, 0.0, 6.003], [-2.001, 1.308, 6.003], [-4.016, 4.36, 7.927], [-7.995, 4.431, 8.071], [-1.963, 2.862, 7.989], [-6.046, 2.832, 8.034], [-4.046, 5.777, 9.791], [-1.996, 1.266, 9.973], [-7.99, 5.672, 10.14], [-6.03, 1.34, 10.111], [-4.018, 4.442, 11.676], [-2.031, 2.911, 11.863], [-5.835, 2.81, 12.233], [-0.051, 4.425, 12.362], [-4.164, 5.796, 13.546], [-2.169, 1.444, 14.027], [-7.946, 2.55, 14.05], [-6.604, 0.659, 14.491], [-3.209, 4.178, 15.089], [-0.805, 5.275, 15.07], [-4.761, 2.242, 15.278], [-5.526, 5.096, 16.178], [-1.728, 2.391, 16.255], [-7.258, 3.257, 16.4], [-3.244, 0.388, 16.604], [-0.028, 0.552, 17.347], [-3.975, 3.274, 17.582], [-5.637, 1.333, 17.878], [-1.507, 4.236, 17.946], [-6.424, 4.234, 18.794], [-2.395, 1.376, 18.892], [-0.033, 2.33, 19.224], [-4.078, 5.218, 19.251], [-4.839, 2.371, 20.152], [-0.817, 5.243, 20.162], [-6.466, 0.467, 20.526], [-2.485, 3.372, 20.538], [-7.27, 3.368, 21.474], [-3.287, 0.533, 21.508], [-4.86, 4.241, 21.901], [-0.85, 1.386, 21.899], [-5.665, 1.433, 22.872], [-1.638, 4.252, 22.863], [-7.291, 5.228, 23.238], [-3.312, 2.413, 23.258], [-4.057, 5.256, 24.136], [-0.061, 2.441, 24.13], [-5.73, 3.395, 24.612], [-1.714, 0.544, 24.441]]}, "structure_relaxed_in_r2scan": {"lattice_angstrom": [[0.0, 5.714, 0.0], [-8.004, 0.0, 0.0], [-0.992, 2.612, 40.197]], "species": ["Ge", "Ge", "Ge", "Ge", "Ge", "Ge", "Ti", "Ti", "Ti", "Ti", "P", "P", "P", "P", "Ga", "Ga", "In", "In", "P", "P", "Ga", "P", "Ga", "P", "P", "In", "P", "In", "Ga", "P", "Ga", "P", "P", "In", "P", "In", "Ga", "P", "Ga", "P", "P", "In", "P", "In", "Ga", "P", "Ga", "P", "P", "P", "In", "In", "Ga", "P", "Ga", "P", "P", "In", "In", "P", "Ga", "P", "Ti", "P", "P", "Ti", "Ti", "Ti", "Ti", "Ge", "Ge", "Ge", "Ge", "Ge", "Ge", "Ge", "Ge", "Ti", "Ti", "Ti", "Ti", "Ge", "Ge", "Ge", "Ge", "Ge", "Ge", "Ge", "Ge", "Ti", "Ti", "Ti", "Ti", "Ge", "Ge"], "cartesian_positions_angstrom": [[-5.433, 3.612, -14.687], [-1.464, 0.864, -14.642], [-3.034, 4.551, -14.343], [-7.082, 1.642, -14.138], [-7.819, 4.747, -13.426], [-3.828, 1.738, -13.188], [-5.357, 5.537, -12.994], [-1.55, 2.72, -12.824], [-2.173, 5.449, -12.138], [-6.121, 2.847, -12.105], [-3.965, 3.904, -11.628], [-0.144, 3.935, -11.235], [-5.999, 1.23, -10.212], [-1.955, 1.45, -10.29], [-3.992, 5.675, -9.951], [-0.036, 5.806, -9.79], [-5.982, 2.792, -8.117], [-2.01, 2.827, -8.07], [-3.996, 4.394, -7.972], [-7.998, 4.365, -7.916], [-4.002, 0.0, -6.003], [-6.003, 1.308, -6.003], [0.0, 0.0, -6.003], [-2.001, 1.308, -6.003], [-4.002, 4.406, -4.002], [-6.003, 2.857, -4.002], [0.0, 4.406, -4.002], [-2.001, 2.857, -4.002], [-4.002, 0.0, -2.001], [-6.003, 1.308, -2.001], [0.0, 0.0, -2.001], [-2.001, 1.308, -2.001], [-4.002, 4.406, 0.0], [-6.003, 2.857, 0.0], [0.0, 4.406, 0.0], [-2.001, 2.857, 0.0], [-4.002, 0.0, 2.001], [-6.003, 1.308, 2.001], [0.0, 0.0, 2.001], [-2.001, 1.308, 2.001], [-4.002, 4.406, 4.002], [-6.003, 2.857, 4.002], [0.0, 4.406, 4.002], [-2.001, 2.857, 4.002], [-4.002, 0.0, 6.003], [-6.003, 1.308, 6.003], [0.0, 0.0, 6.003], [-2.001, 1.308, 6.003], [-4.03, 4.363, 7.934], [-8.027, 4.428, 8.053], [-1.986, 2.852, 8.008], [-6.066, 2.834, 8.039], [-4.09, 5.778, 9.818], [-2.03, 1.256, 9.981], [-8.026, 5.642, 10.158], [-6.079, 1.344, 10.099], [-4.099, 4.442, 11.704], [-2.11, 2.91, 11.875], [-5.963, 2.848, 12.197], [-0.178, 4.47, 12.364], [-4.195, 5.722, 13.631], [-2.278, 1.455, 14.039], [-8.004, 2.535, 14.02], [-6.586, 0.719, 14.579], [-3.175, 4.167, 15.153], [-0.854, 5.285, 15.033], [-4.757, 2.251, 15.36], [-5.517, 5.068, 16.188], [-1.725, 2.369, 16.28], [-7.317, 3.275, 16.392], [-3.245, 0.375, 16.636], [-0.081, 0.491, 17.386], [-4.004, 3.24, 17.64], [-5.692, 1.319, 17.906], [-1.556, 4.21, 18.006], [-6.438, 4.236, 18.854], [-2.395, 1.378, 18.939], [-0.021, 2.312, 19.244], [-4.06, 5.205, 19.281], [-4.822, 2.361, 20.182], [-0.794, 5.243, 20.205], [-6.437, 0.46, 20.551], [-2.455, 3.356, 20.573], [-7.22, 3.36, 21.495], [-3.234, 0.511, 21.538], [-4.824, 4.251, 21.921], [-0.817, 1.41, 21.926], [-5.618, 1.459, 22.886], [-1.592, 4.284, 22.878], [-7.24, 5.252, 23.256], [-3.231, 2.4, 23.281], [-3.992, 5.287, 24.142], [0.003, 2.447, 24.159], [-5.653, 3.408, 24.612], [-1.623, 0.538, 24.516]]}}, {"contact_face": "(111)", "contact_strains_percent": [0.7, -6.9], "area_angstrom2": 91.5, "formula": "Ga24Ge50In26P54Ti32", "electron_barrier_eV": 0.81, "hole_barrier_eV": 0.92, "interface_energy_J_per_m2": 0.75, "depth_of_the_deepest_atom_whose_bonding_differs_from_the_bulks_angstrom": 3.9, "k_mesh": [4, 4, 1], "largest_force_eV_per_angstrom": 0.085, "relaxation_settled": true, "thickest_mixed_layer_angstrom": 2.2, "contact_atoms": 82, "contact_atoms_over_3.6_angstrom_from_the_semiconductors": 43, "structure_from_the_learned_potential": {"lattice_angstrom": [[8.004, 5.714, 0.0], [-8.004, 5.714, 0.0], [1.508, -3.753, 39.66]], "species": ["Ge", "Ge", "Ge", "Ge", "Ge", "Ge", "Ge", "Ge", "Ge", "Ge", "Ge", "Ti", "Ti", "Ge", "Ti", "Ti", "Ti", "Ti", "Ti", "Ti", "Ge", "P", "P", "Ge", "P", "P", "In", "In", "P", "P", "Ga", "Ga", "P", "P", "Ga", "Ga", "In", "In", "In", "In", "P", "P", "P", "P", "Ga", "P", "Ga", "P", "Ga", "P", "Ga", "P", "P", "In", "P", "In", "P", "In", "P", "In", "Ga", "P", "Ga", "P", "Ga", "P", "Ga", "P", "P", "In", "P", "In", "P", "In", "P", "In", "Ga", "P", "Ga", "P", "Ga", "P", "Ga", "P", "P", "In", "P", "In", "P", "In", "P", "In", "Ga", "P", "Ga", "P", "Ga", "P", "Ga", "P", "P", "P", "P", "In", "P", "In", "In", "In", "Ga", "Ga", "Ga", "P", "P", "Ga", "P", "P", "In", "Ge", "In", "P", "In", "P", "In", "P", "P", "P", "Ti", "P", "Ti", "Ti", "Ti", "Ti", "Ti", "Ti", "Ti", "Ge", "Ge", "Ge", "Ge", "Ge", "Ge", "Ge", "Ge", "Ge", "Ge", "Ge", "Ge", "Ge", "Ge", "Ge", "Ti", "Ti", "Ti", "Ti", "Ti", "Ti", "Ti", "Ti", "Ge", "Ge", "Ge", "Ge", "Ge", "Ge", "Ge", "Ge", "Ge", "Ge", "Ge", "Ge", "Ge", "Ge", "Ge", "Ge", "Ti", "Ti", "Ti", "Ti", "Ti", "Ti", "Ti", "Ti", "Ge", "Ge", "Ge", "Ge"], "cartesian_positions_angstrom": [[1.524, 5.665, -15.586], [-4.419, 4.177, -15.538], [-0.44, 1.336, -15.512], [-2.467, 8.525, -15.514], [3.934, 4.757, -15.311], [-5.942, 6.193, -15.231], [-0.017, 7.682, -15.148], [-1.987, 3.296, -15.117], [-0.804, 10.409, -14.251], [1.112, 3.215, -14.22], [-2.811, 6.243, -14.001], [5.472, 6.526, -13.98], [-0.487, 5.222, -13.991], [3.15, 7.565, -13.932], [-4.462, 8.145, -13.843], [1.637, 9.599, -13.756], [2.742, 5.094, -13.054], [-3.244, 3.751, -12.932], [-7.122, 6.402, -12.954], [-1.297, 8.24, -12.761], [0.966, 6.929, -12.643], [-4.747, 5.686, -12.591], [4.862, 4.205, -12.335], [-1.32, 1.97, -12.008], [-1.162, 4.302, -11.745], [0.278, 9.895, -11.633], [1.432, 3.216, -11.46], [2.663, 8.748, -10.947], [1.933, 6.045, -10.643], [-1.949, 7.247, -10.319], [4.261, 5.302, -10.218], [-3.936, 5.907, -10.167], [-6.095, 6.979, -9.886], [6.04, 6.858, -9.93], [-0.36, 5.574, -9.876], [0.011, 11.286, -9.736], [-2.016, 8.483, -8.082], [2.086, 8.562, -8.093], [-2.091, 2.842, -8.011], [1.976, 2.896, -7.941], [-3.972, 4.529, -8.081], [4.011, 4.364, -8.029], [-0.074, 4.362, -7.908], [0.01, 9.975, -7.834], [-4.002, 5.714, -6.003], [2.001, 7.021, -6.003], [8.004, 5.714, -6.003], [-2.001, 7.021, -6.003], [0.0, 5.714, -6.003], [6.003, 7.021, -6.003], [4.002, 5.714, -6.003], [-6.003, 7.021, -6.003], [-4.002, 4.406, -4.002], [2.001, 8.57, -4.002], [0.0, 10.119, -4.002], [-2.001, 8.57, -4.002], [0.0, 4.406, -4.002], [-2.001, 2.857, -4.002], [4.002, 4.406, -4.002], [2.001, 2.857, -4.002], [-4.002, 5.714, -2.001], [2.001, 7.021, -2.001], [8.004, 5.714, -2.001], [-2.001, 7.021, -2.001], [0.0, 5.714, -2.001], [6.003, 7.021, -2.001], [4.002, 5.714, -2.001], [-6.003, 7.021, -2.001], [-4.002, 4.406, 0.0], [2.001, 8.57, 0.0], [0.0, 10.119, 0.0], [-2.001, 8.57, 0.0], [0.0, 4.406, 0.0], [-2.001, 2.857, 0.0], [4.002, 4.406, 0.0], [2.001, 2.857, 0.0], [-4.002, 5.714, 2.001], [2.001, 7.021, 2.001], [8.004, 5.714, 2.001], [-2.001, 7.021, 2.001], [0.0, 5.714, 2.001], [6.003, 7.021, 2.001], [4.002, 5.714, 2.001], [-6.003, 7.021, 2.001], [-4.002, 4.406, 4.002], [2.001, 8.57, 4.002], [0.0, 10.119, 4.002], [-2.001, 8.57, 4.002], [0.0, 4.406, 4.002], [-2.001, 2.857, 4.002], [4.002, 4.406, 4.002], [2.001, 2.857, 4.002], [-4.002, 5.714, 6.003], [2.001, 7.021, 6.003], [8.004, 5.714, 6.003], [-2.001, 7.021, 6.003], [0.0, 5.714, 6.003], [6.003, 7.021, 6.003], [4.002, 5.714, 6.003], [-6.003, 7.021, 6.003], [-0.039, 10.112, 7.93], [3.996, 4.369, 7.956], [-3.968, 4.366, 7.97], [1.994, 8.609, 7.935], [-0.003, 4.455, 8.1], [1.964, 2.879, 8.021], [-1.956, 2.814, 8.065], [-2.001, 8.503, 8.067], [3.928, 5.724, 9.868], [0.059, 11.332, 9.951], [-4.084, 5.663, 9.931], [-6.018, 7.042, 10.037], [6.004, 6.901, 10.063], [0.144, 5.778, 10.142], [2.017, 7.248, 10.052], [-2.008, 6.895, 10.097], [1.127, 9.376, 11.427], [3.157, 4.481, 11.962], [-3.001, 2.412, 12.088], [-4.502, 4.628, 12.133], [-2.276, 8.206, 12.248], [0.896, 5.049, 12.37], [-5.454, 7.267, 12.563], [0.38, 8.309, 13.655], [-1.608, 4.003, 13.668], [4.451, 5.434, 13.679], [2.648, 7.228, 13.926], [0.185, 0.691, 13.955], [-3.21, 5.812, 13.956], [0.602, 3.115, 14.012], [-1.252, 10.214, 14.013], [-4.033, 8.724, 14.663], [1.833, 10.126, 14.695], [-0.064, 5.821, 14.714], [5.948, 7.243, 14.823], [-3.741, 3.459, 15.127], [-1.7, 7.754, 15.181], [2.342, 4.92, 15.253], [-4.73, 6.292, 15.944], [1.467, 7.776, 16.184], [-0.551, 3.423, 16.236], [5.522, 4.885, 16.251], [1.904, 2.539, 16.466], [-2.169, 5.418, 16.499], [-0.009, 9.89, 16.526], [3.908, 6.845, 16.524], [-4.912, 3.953, 17.495], [-0.871, 1.067, 17.452], [1.066, 5.354, 17.496], [-2.931, 8.198, 17.482], [-2.54, 3.033, 17.858], [-6.474, 5.908, 17.955], [3.469, 4.454, 17.832], [-0.517, 7.345, 17.832], [-1.278, 10.035, 18.837], [2.727, 7.196, 18.822], [-3.287, 5.762, 18.824], [0.726, 2.905, 18.807], [1.125, 9.165, 19.167], [5.151, 6.314, 19.13], [-0.889, 4.881, 19.152], [-4.87, 7.748, 19.156], [-3.738, 3.396, 20.152], [0.245, 0.534, 20.165], [2.274, 4.806, 20.14], [-1.725, 7.676, 20.141], [-5.313, 5.364, 20.496], [-1.285, 2.519, 20.492], [0.725, 6.786, 20.483], [4.726, 3.944, 20.503], [-2.138, 5.279, 21.456], [1.854, 2.437, 21.494], [3.885, 6.72, 21.452], [-0.147, 9.567, 21.501], [0.27, 4.417, 21.849], [-3.728, 7.263, 21.814], [6.285, 5.846, 21.85], [2.275, 8.692, 21.836], [-6.521, 5.709, 22.78], [-2.497, 2.855, 22.765], [-0.5, 7.132, 22.741], [3.497, 4.292, 22.781], [-4.114, 4.829, 23.155], [-0.115, 1.974, 23.19], [1.905, 6.261, 23.12], [-2.109, 9.115, 23.187]]}, "structure_relaxed_in_r2scan": {"lattice_angstrom": [[8.004, 5.714, 0.0], [-8.004, 5.714, 0.0], [1.467, -3.729, 39.628]], "species": ["Ge", "Ge", "Ge", "Ge", "Ge", "Ge", "Ge", "Ge", "Ge", "Ge", "Ge", "Ti", "Ti", "Ge", "Ti", "Ti", "Ti", "Ti", "Ti", "Ti", "Ge", "P", "P", "Ge", "P", "P", "In", "In", "P", "P", "Ga", "Ga", "P", "P", "Ga", "Ga", "In", "In", "In", "In", "P", "P", "P", "P", "Ga", "P", "Ga", "P", "Ga", "P", "Ga", "P", "P", "In", "P", "In", "P", "In", "P", "In", "Ga", "P", "Ga", "P", "Ga", "P", "Ga", "P", "P", "In", "P", "In", "P", "In", "P", "In", "Ga", "P", "Ga", "P", "Ga", "P", "Ga", "P", "P", "In", "P", "In", "P", "In", "P", "In", "Ga", "P", "Ga", "P", "Ga", "P", "Ga", "P", "P", "P", "P", "In", "P", "In", "In", "In", "Ga", "Ga", "Ga", "P", "P", "Ga", "P", "P", "In", "Ge", "In", "P", "In", "P", "In", "P", "P", "P", "Ti", "P", "Ti", "Ti", "Ti", "Ti", "Ti", "Ti", "Ti", "Ge", "Ge", "Ge", "Ge", "Ge", "Ge", "Ge", "Ge", "Ge", "Ge", "Ge", "Ge", "Ge", "Ge", "Ge", "Ti", "Ti", "Ti", "Ti", "Ti", "Ti", "Ti", "Ti", "Ge", "Ge", "Ge", "Ge", "Ge", "Ge", "Ge", "Ge", "Ge", "Ge", "Ge", "Ge", "Ge", "Ge", "Ge", "Ge", "Ti", "Ti", "Ti", "Ti", "Ti", "Ti", "Ti", "Ti", "Ge", "Ge", "Ge", "Ge"], "cartesian_positions_angstrom": [[1.523, 5.668, -15.612], [-4.439, 4.206, -15.551], [-0.432, 1.369, -15.524], [-2.443, 8.544, -15.535], [3.941, 4.733, -15.341], [-5.957, 6.192, -15.22], [-0.02, 7.674, -15.183], [-2.021, 3.283, -15.145], [-0.786, 10.444, -14.268], [1.098, 3.232, -14.195], [-2.804, 6.255, -13.976], [5.486, 6.531, -13.986], [-0.498, 5.223, -14.004], [3.156, 7.555, -13.955], [-4.443, 8.145, -13.852], [1.629, 9.581, -13.723], [2.774, 5.106, -13.117], [-3.269, 3.763, -12.948], [-7.129, 6.439, -12.933], [-1.3, 8.242, -12.787], [0.951, 6.933, -12.687], [-4.752, 5.725, -12.621], [4.865, 4.198, -12.34], [-1.356, 1.965, -11.981], [-1.187, 4.288, -11.763], [0.292, 9.912, -11.631], [1.479, 3.201, -11.471], [2.646, 8.725, -10.948], [1.934, 5.885, -10.731], [-1.942, 7.271, -10.33], [4.274, 5.287, -10.203], [-3.913, 5.892, -10.194], [-6.088, 6.977, -9.891], [6.023, 6.867, -9.901], [-0.384, 5.571, -9.9], [-0.006, 11.297, -9.739], [-2.005, 8.479, -8.079], [2.083, 8.534, -8.111], [-2.106, 2.859, -7.996], [1.981, 2.887, -7.947], [-3.989, 4.537, -8.076], [4.023, 4.352, -8.007], [-0.069, 4.36, -7.921], [0.018, 9.979, -7.833], [-4.002, 5.714, -6.003], [2.001, 7.021, -6.003], [8.004, 5.714, -6.003], [-2.001, 7.021, -6.003], [0.0, 5.714, -6.003], [6.003, 7.021, -6.003], [4.002, 5.714, -6.003], [-6.003, 7.021, -6.003], [-4.002, 4.406, -4.002], [2.001, 8.57, -4.002], [0.0, 10.119, -4.002], [-2.001, 8.57, -4.002], [0.0, 4.406, -4.002], [-2.001, 2.857, -4.002], [4.002, 4.406, -4.002], [2.001, 2.857, -4.002], [-4.002, 5.714, -2.001], [2.001, 7.021, -2.001], [8.004, 5.714, -2.001], [-2.001, 7.021, -2.001], [0.0, 5.714, -2.001], [6.003, 7.021, -2.001], [4.002, 5.714, -2.001], [-6.003, 7.021, -2.001], [-4.002, 4.406, 0.0], [2.001, 8.57, 0.0], [0.0, 10.119, 0.0], [-2.001, 8.57, 0.0], [0.0, 4.406, 0.0], [-2.001, 2.857, 0.0], [4.002, 4.406, 0.0], [2.001, 2.857, 0.0], [-4.002, 5.714, 2.001], [2.001, 7.021, 2.001], [8.004, 5.714, 2.001], [-2.001, 7.021, 2.001], [0.0, 5.714, 2.001], [6.003, 7.021, 2.001], [4.002, 5.714, 2.001], [-6.003, 7.021, 2.001], [-4.002, 4.406, 4.002], [2.001, 8.57, 4.002], [0.0, 10.119, 4.002], [-2.001, 8.57, 4.002], [0.0, 4.406, 4.002], [-2.001, 2.857, 4.002], [4.002, 4.406, 4.002], [2.001, 2.857, 4.002], [-4.002, 5.714, 6.003], [2.001, 7.021, 6.003], [8.004, 5.714, 6.003], [-2.001, 7.021, 6.003], [0.0, 5.714, 6.003], [6.003, 7.021, 6.003], [4.002, 5.714, 6.003], [-6.003, 7.021, 6.003], [-0.038, 10.119, 7.939], [3.999, 4.369, 7.955], [-3.972, 4.355, 7.96], [1.985, 8.598, 7.946], [0.004, 4.449, 8.092], [1.97, 2.87, 8.033], [-1.952, 2.816, 8.06], [-1.997, 8.502, 8.082], [3.943, 5.733, 9.876], [0.07, 11.338, 9.976], [-4.071, 5.643, 9.936], [-5.995, 7.032, 10.057], [6.01, 6.922, 10.068], [0.159, 5.75, 10.162], [2.014, 7.241, 10.055], [-1.993, 6.886, 10.117], [1.1, 9.338, 11.425], [3.238, 4.498, 11.967], [-3.003, 2.412, 12.085], [-4.521, 4.594, 12.131], [-2.339, 8.239, 12.227], [0.919, 4.945, 12.359], [-5.448, 7.31, 12.572], [0.43, 8.293, 13.689], [-1.58, 3.993, 13.701], [4.575, 5.499, 13.622], [2.706, 7.241, 13.964], [0.3, 0.656, 14.118], [-3.198, 5.792, 13.94], [0.605, 3.076, 14.048], [-1.209, 10.196, 14.024], [-4.005, 8.76, 14.588], [1.869, 10.098, 14.721], [-0.02, 5.827, 14.693], [6.014, 7.249, 14.826], [-3.709, 3.447, 15.116], [-1.674, 7.734, 15.149], [2.356, 4.926, 15.22], [-4.688, 6.317, 15.922], [1.514, 7.786, 16.224], [-0.5, 3.44, 16.271], [5.558, 4.901, 16.235], [1.955, 2.544, 16.489], [-2.144, 5.385, 16.486], [0.005, 9.857, 16.531], [3.925, 6.818, 16.535], [-4.877, 3.947, 17.475], [-0.853, 1.042, 17.468], [1.103, 5.352, 17.492], [-2.915, 8.178, 17.476], [-2.514, 3.027, 17.86], [-6.43, 5.912, 17.939], [3.505, 4.46, 17.825], [-0.512, 7.339, 17.804], [-1.305, 10.055, 18.811], [2.715, 7.222, 18.809], [-3.329, 5.784, 18.792], [0.703, 2.919, 18.776], [1.104, 9.188, 19.142], [5.137, 6.339, 19.128], [-0.915, 4.904, 19.144], [-4.885, 7.772, 19.151], [-3.748, 3.429, 20.125], [0.238, 0.553, 20.123], [2.268, 4.845, 20.114], [-1.735, 7.706, 20.107], [-5.33, 5.362, 20.48], [-1.305, 2.512, 20.482], [0.692, 6.785, 20.444], [4.697, 3.944, 20.475], [-2.151, 5.295, 21.435], [1.838, 2.448, 21.453], [3.88, 6.739, 21.437], [-0.166, 9.574, 21.46], [0.261, 4.43, 21.826], [-3.738, 7.276, 21.768], [6.281, 5.864, 21.821], [2.27, 8.708, 21.808], [-6.592, 5.732, 22.75], [-2.556, 2.902, 22.747], [-0.555, 7.176, 22.718], [3.443, 4.31, 22.735], [-4.176, 4.877, 23.116], [-0.163, 2.012, 23.14], [1.853, 6.303, 23.046], [-2.168, 9.163, 23.15]]}}], "notes_on_the_results": {"notes": ["in cells 1 and 2 the two interfaces together are rich in the semiconductor's anions, as the search could choose among a face's endings and add atoms; a real contact with fewer to draw on could have another barrier", "in 1 of its 2 cells the two crystals have mixed, so the interface isn't abrupt: the barrier there is that of the mixed layer found, and not of the contact's own crystal and face, and the interface energy includes the heat of that reaction, as far as this thin cell and short search let it go", "the search could add or remove atoms at the chemical potentials given, as if from a reservoir, and the interface energy includes what that gained; had the two crystals been their only source, with pure elements left over or the alloy's proportions shifted, the same cells would give 1.17 J/m², or less if those elements reacted in turn"]}, "run_times": ["structure search with the learned potential PET-MAD, 2 runs (95 to 186 atoms): 367 to 927 s each on 16 vCPUs (AMD EPYC).", "r²SCAN relaxation in our DFT code, 2 runs (95 to 186 atoms): 112 to 321 s each on 16 vCPUs (AMD EPYC).", "r²SCAN single point in our DFT code (95 atoms): 339 s on 16 vCPUs (AMD EPYC).", "r²SCAN single point in our DFT code (186 atoms): 233 s on 60 vCPUs (Intel Xeon)."]}